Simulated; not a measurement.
{"material": "amorphous P₀.₆Ta₀.₄O₂.₅ on GaN", "family": "amorphous insulators on GaN and silicon carbide", "design": {"channel": "GaN", "host": "P", "guest": "Ta", "share": 0.4, "nitrogen": 0}, "what": "one cell of amorphous P₀.₆Ta₀.₄O₂.₅", "formula": "Ta12O75P18", "method": "Quenched from the melt with the learned potential PET-MAD, which also gave the vibrations, and relaxed with its cell in r²SCAN (our DFT code). The gap with vibrations is from one snapshot, so its difference from the gap at rest is noisy. A gap is at Γ. It passes over one filled level for every 20 anions, and up to as many empty ones that are spread over fewer than ten atoms. The optical permittivity is from r²SCAN in VASP.", "check_against_measurements": {"summary": "Barriers for holes were compared with 18 photoemission values from three groups, mostly of simple oxides on GaN. A change of insulator within one group's values was 0.63 eV off, against 1.03 eV for predicting no change, but among the metal oxides alone it was hardly better than predicting no change. Barriers for electrons failed the same check (1.6 eV off, no better than no change), and oxynitrides, the interface's own dipole and the other properties are unchecked.", "properties": {"barrier for holes": {"bar": "missed, with an error in a change of 0.63 eV, where 0.5 was allowed and predicting no change gives 1.03", "least_change_taken_as_resolved": "0.65 eV"}}, "failed": {"barrier for electrons": "an error in a change of 1.63 eV, against a bar of 0.50 and 1.60 for predicting no change"}}, "caveats": ["The hybrid's gaps of these glasses can miss those of real films by about 2 eV either way. Silica's is 9.9 eV against a measured 8.9 (Afanas'ev and Stesmans, 2000), and MgO's barriers on GaN are 2.3 eV for holes and 0.1 for electrons, against a measured 1.2 and 2.8 (Supardan and colleagues, 2019)."], "caution": "Some of these results are doubtful; see the notes after them.", "quench_ps": 14.7, "partly_crystallised": false, "density_g_cm3": 4.328, "optical_permittivity_zz": 3.053, "gap_ev": {"r2scan": 3.818, "hse06": 4.946, "dielectric_dependent_pbe0": 6.466, "dielectric_dependent_pbe0_with_vibrations": 6.178}, "cations": {"P": {"anions_around": 4.0, "median_bond_angstrom": 1.543}, "Ta": {"anions_around": 6.167, "median_bond_angstrom": 2.011}}, "largest_force_left_ev_angstrom": 0.039, "structure_from_learned_potential": {"lattice_angstrom": [[11.625, 0.0, 0.0], [0.0, 11.625, 0.0], [0.0, 0.0, 11.625]], "sites_fractional": [["P", 0.9489, 0.2927, 0.6245], ["O", 0.1171, 0.5848, 0.2528], ["Ta", 0.1169, 0.7484, 0.0382], ["O", 0.6784, 0.9154, 0.0637], ["P", 0.274, 0.4493, 0.8116], ["O", 0.0696, 0.6173, 0.986], ["O", 0.9697, 0.4303, 0.0555], ["Ta", 0.2861, 0.4819, 0.5323], ["O", 0.1605, 0.5549, 0.6033], ["O", 0.079, 0.2497, 0.6011], ["Ta", 0.2816, 0.6355, 0.2648], ["O", 0.9664, 0.2323, 0.1523], ["O", 0.0134, 0.7529, 0.6566], ["O", 0.3398, 0.0725, 0.0792], ["O", 0.5412, 0.4726, 0.7645], ["O", 0.3663, 0.4016, 0.8938], ["O", 0.2162, 0.1184, 0.5042], ["P", 0.144, 0.2295, 0.4854], ["O", 0.6673, 0.5244, 0.5946], ["O", 0.8521, 0.5445, 0.9036], ["O", 0.7816, 0.714, 0.0055], ["Ta", 0.8798, 0.3961, 0.1806], ["O", 0.8687, 0.9694, 0.945], ["P", 0.9995, 0.9922, 0.9189], ["P", 0.0478, 0.198, 0.0588], ["O", 0.2147, 0.3409, 0.4701], ["Ta", 0.67, 0.9402, 0.2364], ["O", 0.711, 0.1037, 0.2351], ["O", 0.978, 0.9921, 0.4743], ["O", 0.7676, 0.9578, 0.3965], ["O", 0.0312, 0.966, 0.2542], ["O", 0.0101, 0.4035, 0.3005], ["O", 0.8965, 0.5595, 0.2513], ["O", 0.641, 0.5715, 0.9428], ["P", 0.8751, 0.9153, 0.4541], ["O", 0.9967, 0.5293, 0.7621], ["O", 0.6157, 0.3258, 0.9117], ["Ta", 0.5472, 0.5131, 0.4727], ["P", 0.9497, 0.8647, 0.2409], ["O", 0.2406, 0.0719, 0.2657], ["O", 0.2626, 0.5994, 0.4192], ["O", 0.7236, 0.1543, 0.8236], ["P", 0.3513, 0.6768, 0.8891], ["P", 0.4791, 0.8923, 0.8455], ["O", 0.0477, 0.2623, 0.9481], ["P", 0.725, 0.2766, 0.848], ["O", 0.4123, 0.4158, 0.4122], ["O", 0.4379, 0.9747, 0.7626], ["P", 0.0105, 0.5359, 0.3152], ["O", 0.537, 0.1179, 0.9959], ["O", 0.5574, 0.8887, 0.3647], ["O", 0.9479, 0.4176, 0.5705], ["O", 0.0688, 0.1977, 0.3855], ["O", 0.298, 0.4057, 0.6908], ["Ta", 0.7495, 0.8589, 0.9358], ["O", 0.4222, 0.6074, 0.9723], ["O", 0.3461, 0.5039, 0.2083], ["O", 0.7172, 0.3547, 0.7273], ["O", 0.0, 0.7728, 0.1647], ["O", 0.962, 0.3141, 0.7541], ["Ta", 0.976, 0.4175, 0.8853], ["O", 0.9242, 0.8157, 0.3683], ["O", 0.7453, 0.2889, 0.1194], ["O", 0.4459, 0.9156, 0.9787], ["Ta", 0.9975, 0.5718, 0.6101], ["P", 0.7073, 0.2375, 0.2346], ["O", 0.8614, 0.2151, 0.5812], ["O", 0.0258, 0.0435, 0.8087], ["O", 0.8317, 0.8087, 0.7788], ["O", 0.3549, 0.2496, 0.2128], ["O", 0.2342, 0.7456, 0.1545], ["Ta", 0.1322, 0.0154, 0.3898], ["O", 0.5838, 0.4815, 0.3132], ["P", 0.2804, 0.1512, 0.1723], ["P", 0.5495, 0.7598, 0.3314], ["O", 0.5098, 0.4153, 0.094], ["P", 0.6191, 0.4248, 0.6709], ["O", 0.5528, 0.3625, 0.5749], ["P", 0.7642, 0.5793, 0.9923], ["O", 0.4252, 0.5651, 0.5664], ["O", 0.1777, 0.2071, 0.1063], ["O", 0.6392, 0.7637, 0.2322], ["Ta", 0.5204, 0.4542, 0.9397], ["O", 0.8385, 0.8608, 0.5712], ["O", 0.0357, 0.0657, 0.0322], ["Ta", 0.4658, 0.3856, 0.2508], ["O", 0.7647, 0.511, 0.1024], ["O", 0.5114, 0.9873, 0.1744], ["O", 0.6112, 0.8662, 0.8462], ["O", 0.1582, 0.4284, 0.8616], ["O", 0.8257, 0.331, 0.9117], ["O", 0.198, 0.8849, 0.4187], ["O", 0.2563, 0.7513, 0.9343], ["P", 0.8833, 0.7696, 0.6656], ["O", 0.2992, 0.5878, 0.8008], ["O", 0.4318, 0.7622, 0.8221], ["P", 0.4715, 0.0301, 0.0556], ["O", 0.007, 0.5858, 0.436], ["O", 0.4289, 0.7217, 0.2901], ["O", 0.8339, 0.9007, 0.194], ["O", 0.0562, 0.8749, 0.9486], ["O", 0.7902, 0.3013, 0.3149], ["O", 0.5833, 0.678, 0.4301], ["O", 0.8406, 0.6524, 0.6221], ["O", 0.5787, 0.2611, 0.2622]]}, "structure_after_r2scan": {"lattice_angstrom": [[12.004, 0.079, 0.11], [0.079, 10.553, -0.161], [0.11, -0.161, 11.903]], "sites_fractional": [["P", 0.9674, 0.2772, 0.6679], ["O", 0.1095, 0.607, 0.2785], ["Ta", 0.1329, 0.7407, 0.0361], ["O", 0.6807, 0.9465, 0.045], ["P", 0.2969, 0.4386, 0.8023], ["O", 0.111, 0.5801, 0.9911], ["O", 0.9654, 0.4426, 0.0593], ["Ta", 0.2992, 0.4668, 0.5341], ["O", 0.1624, 0.5243, 0.6021], ["O", 0.0958, 0.2447, 0.627], ["Ta", 0.264, 0.683, 0.2979], ["O", 0.95, 0.2269, 0.1443], ["O", 0.9952, 0.7684, 0.6362], ["O", 0.3208, 0.0579, 0.1024], ["O", 0.5527, 0.4583, 0.7571], ["O", 0.3803, 0.3967, 0.8888], ["O", 0.1959, 0.0656, 0.5205], ["P", 0.1483, 0.2033, 0.5118], ["O", 0.6683, 0.4907, 0.583], ["O", 0.873, 0.5381, 0.9023], ["O", 0.7739, 0.7391, 0.9531], ["Ta", 0.8742, 0.4157, 0.1792], ["O", 0.8891, 0.9771, 0.9358], ["P", 0.0157, 0.9892, 0.9142], ["P", 0.0517, 0.1987, 0.0729], ["O", 0.2382, 0.2994, 0.4854], ["Ta", 0.6676, 0.9434, 0.2145], ["O", 0.7093, 0.1163, 0.2242], ["O", 0.9716, 0.9641, 0.4709], ["O", 0.7738, 0.9667, 0.3783], ["O", 0.0175, 0.967, 0.2512], ["O", 0.0093, 0.3984, 0.29], ["O", 0.8963, 0.5744, 0.2717], ["O", 0.6673, 0.5412, 0.9353], ["P", 0.8651, 0.8984, 0.434], ["O", 0.0316, 0.5633, 0.7779], ["O", 0.6049, 0.2878, 0.8983], ["Ta", 0.5441, 0.5131, 0.4736], ["P", 0.9395, 0.8569, 0.2212], ["O", 0.234, 0.0663, 0.2899], ["O", 0.2627, 0.5954, 0.432], ["O", 0.7007, 0.0838, 0.8346], ["P", 0.3646, 0.6903, 0.8734], ["P", 0.4781, 0.9218, 0.8376], ["O", 0.0787, 0.2762, 0.9732], ["P", 0.7103, 0.2295, 0.8364], ["O", 0.4139, 0.4125, 0.4103], ["O", 0.4537, 0.0312, 0.7716], ["P", 0.0081, 0.5388, 0.3289], ["O", 0.4917, 0.1642, 0.0256], ["O", 0.5636, 0.9265, 0.3605], ["O", 0.9443, 0.4049, 0.6085], ["O", 0.0676, 0.1862, 0.4161], ["O", 0.3261, 0.3879, 0.6854], ["Ta", 0.7408, 0.915, 0.9021], ["O", 0.4583, 0.6273, 0.9329], ["O", 0.3392, 0.54, 0.2245], ["O", 0.6866, 0.2803, 0.7072], ["O", 0.9976, 0.7654, 0.1387], ["O", 0.9881, 0.3194, 0.7897], ["Ta", 0.0221, 0.4443, 0.9038], ["O", 0.9144, 0.7961, 0.341], ["O", 0.7367, 0.32, 0.1177], ["O", 0.4406, 0.9338, 0.9693], ["Ta", 0.0097, 0.5714, 0.6261], ["P", 0.6955, 0.2628, 0.2285], ["O", 0.8924, 0.1739, 0.6434], ["O", 0.0556, 0.0501, 0.8142], ["O", 0.8167, 0.8534, 0.7461], ["O", 0.3444, 0.258, 0.2251], ["O", 0.2238, 0.7683, 0.1597], ["Ta", 0.1161, 0.9917, 0.3889], ["O", 0.5646, 0.5105, 0.3097], ["P", 0.2689, 0.1506, 0.1955], ["P", 0.5395, 0.7849, 0.3426], ["O", 0.5009, 0.4324, 0.0856], ["P", 0.6106, 0.3884, 0.6586], ["O", 0.5344, 0.3375, 0.5664], ["P", 0.779, 0.5958, 0.9761], ["O", 0.4283, 0.5709, 0.5697], ["O", 0.1604, 0.2088, 0.1479], ["O", 0.6185, 0.7616, 0.2364], ["Ta", 0.5338, 0.4453, 0.9311], ["O", 0.8176, 0.8271, 0.5363], ["O", 0.055, 0.0553, 0.0332], ["Ta", 0.453, 0.4124, 0.2396], ["O", 0.787, 0.5646, 0.0994], ["O", 0.5087, 0.9838, 0.1639], ["O", 0.5961, 0.8634, 0.8393], ["O", 0.1823, 0.4119, 0.8414], ["O", 0.8113, 0.2784, 0.8859], ["O", 0.1855, 0.8376, 0.3822], ["O", 0.2743, 0.7498, 0.9476], ["P", 0.8671, 0.7726, 0.652], ["O", 0.3095, 0.5919, 0.7913], ["O", 0.4061, 0.7992, 0.7979], ["P", 0.4525, 0.0434, 0.0636], ["O", 0.0005, 0.5715, 0.4536], ["O", 0.4149, 0.7608, 0.3171], ["O", 0.8272, 0.8918, 0.1752], ["O", 0.065, 0.8536, 0.9333], ["O", 0.7742, 0.3276, 0.3111], ["O", 0.5715, 0.7015, 0.4419], ["O", 0.8399, 0.633, 0.6504], ["O", 0.5707, 0.2763, 0.2526]]}, "notes_on_the_results": {"known_limit": "Against 12 measured cases on GaN and SiC, ten of this method's conduction edges were within about 0.8 eV, as often high as low. MgO's was about 3 eV too low, and that of an oxide of Al and Ti 1.5 eV too high. So a change in the barrier for electrons between insulators was no better than predicting none. "}, "run_times": ["r²SCAN and HSE06 on the channel's crystal in our DFT code (4 atoms): 11 s on 16 vCPUs (Intel Xeon).", "melt, quench and vibrations of the glass with PET-MAD, 6 runs (105 atoms): 1,530 to 1,684 s each on 4 vCPUs (AMD EPYC).", "r²SCAN relaxation of the glass in our DFT code, 6 runs (105 atoms): 184 to 747 s each on 16 vCPUs (AMD EPYC).", "levels of the glass in our DFT code, once with HSE06 and twice with dielectric-dependent PBE0, 6 runs (105 atoms): 225 to 333 s each on 16 vCPUs (AMD EPYC).", "melt and quench of the insulator on the channel with PET-MAD, 10 runs (282 atoms): 1,010 to 1,637 s each on 16 vCPUs (AMD EPYC, Intel Xeon).", "r²SCAN relaxation of the stack in our DFT code, 10 runs (372 atoms): 543 to 917 s each on 16 vCPUs (AMD EPYC)."]}